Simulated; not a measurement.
{"formula": "KErO2", "space_group": "R-3m", "property": "point defect", "of": {"defect": "K on Er's site"}, "method": {"name": "HSE06 supercell at one k-point, with the atoms held where r²SCAN left them after a search in PBEsol, and corrected for its size", "program": "VASP 6.6.1, with our DFT code for the band gap and the permittivities, and pydefect 0.10.1 for the correction", "known_error": "This sort of defect wasn't checked systematically, but donors' levels deeper than 0.1 eV were 0.3 eV from measured ones on average, and anion vacancies' 0.5 eV; it binds localised holes less deeply than our study in r²SCAN, by up to 2 eV in the widest gaps."}, "notes": ["Charges from 0 to −2 were calculated, in a supercell of 64 atoms whose images lie 10.0 Å apart. There, at one mean-value k-point, away from Γ, VASP relaxed eight defect structures with PBEsol, and then, with r²SCAN, the best at each charge that the defect held. A relaxation stops, often at its first step in the second functional, once it is predicted to gain under 4 meV more in the first or 8 meV in the second, and that gain is counted. One that runs out of steps may have up to 50 meV left. The size correction (after Kumagai and Oba) uses a static permittivity of 8.4 to 15.4 by axis.", "Only the nearest neighbours are listed, so longer bonds may be left out.", "The remaining notes are on the crystal's structure and ground state.", "Er is calculated as trivalent, with its 4f electrons held in the core, so their moment and levels are left out. Its PAW file is pslibrary's, regenerated with an added f projector that was set by agreement with VASP.", "The gap in r²SCAN is usually too narrow, but the 4f levels that are left out, above all Pr's and Tb's, can really lie inside a wide gap, and make the real one narrower still."], "caution": "Some of these results are doubtful; see the notes after them.", "values": {"host_band_gap_eV": 5.64, "stable_charges": [0, -1, -2], "further_charges_may_be_stable": true, "transition_levels": [{"charges": "0/-1", "above_valence_band_eV": null, "below_conduction_band_eV": null}, {"charges": "-1/-2", "above_valence_band_eV": 1.2, "below_conduction_band_eV": 4.44}]}, "structure": {"cell": {"a": 3.409, "c": 18.545}, "sites": [["K", "3a", 0, 0, 0], ["Er", "3b", 0, 0, 0.5], ["O", "6c", 0, 0, 0.2282]], "relaxed_in": "r²SCAN", "starting_structure": "a calculated one from the Materials Project"}, "ground_state": {"method": "r²SCAN", "program": "our DFT code", "energy_above_hull_meV_per_atom": 0, "magnetic_order_without_4f_moments": "none"}, "notes_on_the_results": {"notes": ["VASP then ran HSE06 on three of the defect's structures and on the perfect cell, with the atoms held. Those are the states that were stable in r²SCAN or might become so, and the hybrid hasn't tested any other charge. The valence-band top is the perfect cell's highest level, moved by r²SCAN's step from its k-point to the true top, and the gap of 5.6 eV is HSE06's by our DFT code. The 4f electrons of Er are held in the core, so any band edge, level or trapping that they would bring is left out.", "As the Fermi level rises through the gap, the defect's charge goes from 0 to −1, then −2. (0/−1) isn't settled: at a charge of 0, a further hole may well be held like the one before it, but this method can't show by how much. (−1/−2) lies 1.20 eV above the valence-band top and 4.44 eV below the conduction-band bottom. It isn't known whether the defect can turn positive.", "Counting from the valence-band top, the study from r²SCAN's energies, in the same gap, has (0/−1) not settled; (−1/−2) at 1.78 eV. That study's energy at a charge of −1 isn't plain r²SCAN's, whose self-interaction tends to spread a carrier. The trapped hole's energy is taken from its orbital, as calculated in the same structure without that carrier.", "At a charge of −2, it has 6 O at 2.56 Å, where Er had 6 O at 2.27 Å. At a charge of −1, with one unpaired electron and 75% of the atoms' spin on one O, it has 6 O at 2.53 to 2.56 Å, where Er had 6 O at 2.27 Å.", "With self-interaction taken out, the study in r²SCAN traps a hole 1.78 eV from the valence-band top, at a charge of −1. Methods can differ by half an eV or more on such a carrier, even on one structure.", "HSE06 often makes so wide a gap too narrow, by a few tenths of an eV or, in the widest, by over 2 eV, so levels may lie further from one edge or both than is given, and one just inside the true gap may be missed.", "The remaining notes are on the crystal's structure and ground state.", "Learned potentials relaxed some other structures of this formula and put them higher, and DFT didn't calculate them, so one may still be lower."]}, "run_times": {"this_property": ["Our DFT code, r²SCAN single point (4 atoms, 196 k-points): 5 s on 4 vCPUs (AMD EPYC).", "Our DFT code, HSE06 single point with band energies (4 atoms, 100 k-points, bands at 1 k-point): 14 s on 16 vCPUs (AMD EPYC).", "Our DFT code, r²SCAN single point with band energies (4 atoms, 432 k-points, bands at 4 k-points): 6 s on 4 vCPUs (AMD EPYC).", "Our DFT code, r²SCAN DFPT Γ-point phonons, permittivity and Born charges with their ground state (4 atoms, 196 k-points, 256-point k-mesh for the field's response in a reduced basis, 480-point k-mesh for the sum of the electric susceptibility): 1.8 min on 4 vCPUs (AMD EPYC).", "pydefect, finite-size charge corrections, 14 runs: 2 to 3 s each on 4 vCPUs (AMD EPYC), summing to 31 s.", "Its runs, timed or not, include those on the perfect crystal, and the semilocal search for the defect's structures."]}}